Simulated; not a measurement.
{"material": "Pd(001) on WB(110) (α-MoB structure)", "family": "metal films on ceramics with which they would react", "design": {"metal": "Pd(001)", "substrate": "WB(110)"}, "interface": "Pd(001) on WB(110) (α-MoB structure)", "metal_structure": "fcc", "model": "A clean film on a clean face, at 0 K. It is strained to a common cell with at least six of its atoms to a layer, and never to a smaller one or a multiple of that, even where the two lattices match, so it usually meets the face at many different sites. The work of adhesion is the work to part them, or twice the metal's surface energy if that is less. The contact angle follows from it by the Young–Dupré equation.", "method": "r²SCAN+rVV10 with PAW at 450 eV, in the DFT code. The learned potential PET-MAD searched for the face's reconstruction and the film's placing, and DFT relaxed the lowest that it found, with the ceramic's lower half held and the film's outer layers rigid. There is no dipole correction. Each material's crystal and surface energy, and an insulator's band edges, were calculated once beforehand, and aren't among this design's timed runs.", "check_against_measurements": {"summary": "This method failed its check. On 45 pairs that would react, changes in the work of adhesion were 1.3 J/m² from those of liquid drops, mostly read at second hand, where 0.45 was allowed and predicting none gives 0.94. Under half of the large changes had the right sign. The drops' works were divided by 0.78, for temperature. A real drop lies on the products of its reaction, while this film lies on the unreacted crystal. The angle was not scored, and the height and any barrier are unchecked.", "properties": {}}, "work_of_adhesion_J_per_m2": 4.02, "work_to_part_J_per_m2": 4.02, "work_to_part_before_sides_relax_J_per_m2": 4.55, "work_to_part_by_PET_MAD_J_per_m2": 3.42, "given_back_as_sides_relax_J_per_m2": {"film": 0.2, "ceramic": 0.32}, "contact_angle_degrees": 24, "metal_surface_energy_J_per_m2": 2.1, "ceramic_surface_energy_mean_of_both_faces_J_per_m2": 2.87, "first_layer_above_highest_ceramic_atom_angstrom": 1.78, "first_layer_to_nearest_ceramic_atom": {"Pd–W": {"least_angstrom": 2.57, "mean_angstrom": 2.67, "film_atoms": 15, "film_atoms_near_the_least": 15, "near_means_within_angstrom": 0.35}, "Pd–B": {"least_angstrom": 2.06, "mean_angstrom": 2.38, "film_atoms": 15, "film_atoms_near_the_least": 10, "near_means_within_angstrom": 0.35}}, "in_the_top_angstrom_of_a_cell_of_the_bare_face": "4 B and 2 W", "area_angstrom2": 111.8, "film_principal_strains": [0.0324, -0.0469], "angle_as_laid_between_film_shortest_in_plane_bond_and_face_shortest_repeat_degrees": 37.4, "k_mesh": [3, 2, 1], "crystals": ["WB is indexed in I41/amd, with a = 3.124 Å, c = 16.869 Å, as DFT relaxed it. It started from the Crystallography Open Database's entry 9008954, which PET-MAD relaxed first."], "structure_relaxed_by_PET_MAD": {"cell_angstrom": [[-7.6, -4.273, 0.0], [3.357, -12.82, 0.0], [0.0, 0.0, 26.579]], "elements": ["W", "W", "W", "W", "W", "W", "B", "B", "B", "B", "B", "B", "W", "W", "W", "W", "W", "W", "B", "B", "B", "B", "B", "B", "W", "W", "W", "W", "W", "W", "B", "B", "B", "B", "B", "B", "W", "W", "W", "W", "W", "W", "B", "B", "B", "B", "B", "B", "W", "W", "W", "W", "W", "W", "B", "B", "B", "B", "B", "B", "W", "W", "W", "W", "W", "W", "B", "B", "B", "B", "B", "B", "W", "W", "W", "W", "W", "W", "B", "B", "B", "B", "B", "B", "W", "W", "W", "W", "W", "W", "B", "B", "B", "B", "B", "B", "Pd", "Pd", "Pd", "Pd", "Pd", "Pd", "Pd", "Pd", "Pd", "Pd", "Pd", "Pd", "Pd", "Pd", "Pd", "Pd", "Pd", "Pd", "Pd", "Pd", "Pd", "Pd", "Pd", "Pd", "Pd", "Pd", "Pd", "Pd", "Pd", "Pd", "Pd", "Pd", "Pd", "Pd", "Pd", "Pd", "Pd", "Pd", "Pd", "Pd", "Pd", "Pd", "Pd", "Pd", "Pd", "Pd", "Pd", "Pd", "Pd", "Pd", "Pd", "Pd", "Pd", "Pd", "Pd", "Pd", "Pd", "Pd", "Pd", "Pd"], "positions_angstrom": [[-5.935, -7.26, 5.686], [-3.696, -15.806, 5.686], [-4.816, -11.533, 5.686], [0.576, -5.558, 5.686], [-0.543, -1.284, 5.686], [1.695, -9.831, 5.686], [0.489, -7.843, 5.5], [-0.63, -3.57, 5.5], [1.608, -12.117, 5.5], [-5.848, -4.975, 5.501], [-3.61, -13.522, 5.501], [-4.729, -9.248, 5.501], [-3.293, -7.702, 6.635], [-4.412, -3.428, 6.635], [-2.174, -11.975, 6.635], [-2.068, -5.117, 6.636], [0.171, -13.663, 6.636], [-0.948, -9.39, 6.636], [-1.029, -7.15, 6.113], [-2.148, -2.877, 6.113], [0.09, -11.424, 6.113], [-4.326, -5.667, 6.105], [-2.088, -14.214, 6.105], [-3.207, -9.94, 6.105], [-6.496, -5.141, 7.755], [-4.258, -13.688, 7.755], [-5.376, -9.415, 7.755], [1.133, -7.679, 7.755], [0.014, -3.406, 7.755], [2.252, -11.952, 7.755], [-0.125, -5.741, 7.761], [-1.244, -1.468, 7.761], [0.994, -10.014, 7.761], [-5.237, -7.08, 7.761], [-2.999, -15.626, 7.761], [-4.118, -11.353, 7.761], [-3.826, -5.568, 8.805], [-1.588, -14.115, 8.805], [-2.707, -9.842, 8.805], [-1.536, -7.252, 8.805], [-2.655, -2.978, 8.805], [-0.417, -11.525, 8.805], [-1.43, -4.941, 8.805], [0.808, -13.488, 8.805], [-0.311, -9.214, 8.805], [-3.932, -7.879, 8.805], [-5.05, -3.606, 8.805], [-2.812, -12.152, 8.805], [-5.896, -7.253, 9.947], [-3.675, -15.806, 9.962], [-4.789, -11.55, 9.96], [0.534, -5.566, 9.948], [-0.573, -1.269, 9.962], [1.669, -9.835, 9.964], [0.438, -7.893, 9.999], [-0.688, -3.598, 9.952], [1.543, -12.132, 9.986], [-5.799, -4.926, 9.997], [-3.548, -13.506, 9.983], [-4.675, -9.22, 9.95], [-3.242, -7.675, 10.984], [-4.348, -3.413, 10.992], [-2.136, -11.95, 10.995], [-2.12, -5.145, 10.983], [0.132, -13.689, 10.996], [-1.016, -9.406, 10.99], [-0.847, -7.076, 11.045], [-1.967, -2.795, 10.999], [0.232, -11.35, 10.992], [-4.516, -5.742, 11.044], [-2.237, -14.286, 10.99], [-3.398, -10.024, 10.999], [-6.475, -5.088, 12.194], [-4.161, -13.706, 12.196], [-5.35, -9.4, 12.098], [1.109, -7.733, 12.195], [-0.014, -3.42, 12.1], [2.156, -11.933, 12.196], [-0.061, -5.753, 12.276], [-1.198, -1.434, 12.305], [1.326, -9.889, 13.082], [-5.304, -7.067, 12.279], [-3.333, -15.754, 13.082], [-4.167, -11.384, 12.301], [-3.798, -5.557, 13.182], [-1.557, -14.153, 13.117], [-2.763, -9.768, 13.12], [-1.566, -7.264, 13.184], [-2.6, -3.054, 13.12], [-0.448, -11.486, 13.118], [-1.343, -4.968, 13.179], [0.786, -13.522, 13.245], [-0.296, -9.227, 13.211], [-4.023, -7.853, 13.182], [-5.071, -3.594, 13.212], [-2.795, -12.119, 13.242], [-6.431, -18.686, 15.191], [-4.43, -16.962, 14.744], [-3.12, -14.669, 15.109], [-8.586, -17.098, 15.313], [-6.144, -22.389, 15.153], [-4.293, -20.497, 14.826], [-2.368, -18.661, 14.991], [-8.452, -20.644, 15.154], [-5.393, -26.352, 15.155], [-3.876, -24.061, 14.985], [-1.926, -22.248, 14.826], [-7.7, -24.607, 15.158], [-6.484, -15.23, 15.111], [-1.816, -25.757, 14.739], [-7.389, -28.335, 15.194], [-8.438, -18.96, 17.219], [-6.541, -16.955, 17.203], [-4.798, -14.95, 17.162], [-3.039, -12.959, 17.209], [-8.055, -22.639, 17.12], [-6.224, -20.626, 17.145], [-4.375, -18.704, 17.05], [-2.686, -16.675, 17.1], [-7.601, -26.38, 17.142], [-5.783, -24.357, 17.119], [-4.024, -22.315, 17.065], [-2.205, -20.418, 17.064], [-5.388, -28.047, 17.215], [-3.555, -26.047, 17.101], [-1.853, -24.029, 17.048], [-6.405, -18.802, 19.133], [-4.602, -16.808, 19.133], [-2.799, -14.813, 19.133], [-8.596, -17.092, 19.133], [-6.016, -22.505, 19.133], [-4.213, -20.511, 19.133], [-2.411, -18.517, 19.133], [-8.208, -20.796, 19.133], [-5.628, -26.209, 19.133], [-3.825, -24.215, 19.133], [-2.022, -22.22, 19.133], [-7.819, -24.5, 19.133], [-6.793, -15.098, 19.133], [-1.633, -25.924, 19.133], [-7.43, -28.203, 19.133], [-8.402, -18.944, 21.079], [-6.599, -16.95, 21.079], [-4.796, -14.956, 21.079], [-2.994, -12.962, 21.079], [-8.013, -22.648, 21.079], [-6.21, -20.654, 21.079], [-4.408, -18.659, 21.079], [-2.605, -16.665, 21.079], [-7.625, -26.351, 21.079], [-5.822, -24.357, 21.079], [-4.019, -22.363, 21.079], [-2.216, -20.369, 21.079], [-5.433, -28.061, 21.079], [-3.63, -26.066, 21.079], [-1.828, -24.072, 21.079]]}, "structure_relaxed_by_DFT": {"cell_angstrom": [[-7.6, -4.273, 0.0], [3.357, -12.82, 0.0], [0.0, 0.0, 26.579]], "elements": ["W", "W", "W", "W", "W", "W", "B", "B", "B", "B", "B", "B", "W", "W", "W", "W", "W", "W", "B", "B", "B", "B", "B", "B", "W", "W", "W", "W", "W", "W", "B", "B", "B", "B", "B", "B", "W", "W", "W", "W", "W", "W", "B", "B", "B", "B", "B", "B", "W", "W", "W", "W", "W", "W", "B", "B", "B", "B", "B", "B", "W", "W", "W", "W", "W", "W", "B", "B", "B", "B", "B", "B", "W", "W", "W", "W", "W", "W", "B", "B", "B", "B", "B", "B", "W", "W", "W", "W", "W", "W", "B", "B", "B", "B", "B", "B", "Pd", "Pd", "Pd", "Pd", "Pd", "Pd", "Pd", "Pd", "Pd", "Pd", "Pd", "Pd", "Pd", "Pd", "Pd", "Pd", "Pd", "Pd", "Pd", "Pd", "Pd", "Pd", "Pd", "Pd", "Pd", "Pd", "Pd", "Pd", "Pd", "Pd", "Pd", "Pd", "Pd", "Pd", "Pd", "Pd", "Pd", "Pd", "Pd", "Pd", "Pd", "Pd", "Pd", "Pd", "Pd", "Pd", "Pd", "Pd", "Pd", "Pd", "Pd", "Pd", "Pd", "Pd", "Pd", "Pd", "Pd", "Pd", "Pd", "Pd"], "positions_angstrom": [[-5.935, -7.26, 5.686], [-3.696, -15.806, 5.686], [-4.816, -11.533, 5.686], [0.576, -5.558, 5.686], [-0.543, -1.284, 5.686], [1.695, -9.831, 5.686], [0.489, -7.843, 5.5], [-0.63, -3.57, 5.5], [1.608, -12.117, 5.5], [-5.848, -4.975, 5.501], [-3.61, -13.522, 5.501], [-4.729, -9.248, 5.501], [-3.293, -7.702, 6.635], [-4.412, -3.428, 6.635], [-2.174, -11.975, 6.635], [-2.068, -5.117, 6.636], [0.171, -13.663, 6.636], [-0.948, -9.39, 6.636], [-1.029, -7.15, 6.113], [-2.148, -2.877, 6.113], [0.09, -11.424, 6.113], [-4.326, -5.667, 6.105], [-2.088, -14.214, 6.105], [-3.207, -9.94, 6.105], [-6.496, -5.141, 7.755], [-4.258, -13.688, 7.755], [-5.376, -9.415, 7.755], [1.133, -7.679, 7.755], [0.014, -3.406, 7.755], [2.252, -11.952, 7.755], [-0.125, -5.741, 7.761], [-1.244, -1.468, 7.761], [0.994, -10.014, 7.761], [-5.237, -7.08, 7.761], [-2.999, -15.626, 7.761], [-4.118, -11.353, 7.761], [-3.826, -5.568, 8.805], [-1.588, -14.115, 8.805], [-2.707, -9.842, 8.805], [-1.536, -7.252, 8.805], [-2.655, -2.978, 8.805], [-0.417, -11.525, 8.805], [-1.43, -4.941, 8.805], [0.808, -13.488, 8.805], [-0.311, -9.214, 8.805], [-3.932, -7.879, 8.805], [-5.05, -3.606, 8.805], [-2.812, -12.152, 8.805], [-5.908, -7.252, 9.938], [-3.676, -15.8, 9.953], [-4.798, -11.552, 9.953], [0.546, -5.568, 9.938], [-0.564, -1.268, 9.953], [1.672, -9.841, 9.952], [0.44, -7.888, 9.986], [-0.692, -3.6, 9.937], [1.552, -12.129, 9.97], [-5.802, -4.933, 9.986], [-3.557, -13.511, 9.97], [-4.67, -9.221, 9.938], [-3.243, -7.673, 10.976], [-4.34, -3.422, 10.977], [-2.131, -11.964, 10.985], [-2.119, -5.148, 10.976], [0.126, -13.677, 10.985], [-1.022, -9.399, 10.977], [-0.859, -7.08, 11.011], [-1.973, -2.8, 10.971], [0.219, -11.345, 10.977], [-4.502, -5.741, 11.011], [-2.224, -14.296, 10.978], [-3.389, -10.02, 10.972], [-6.471, -5.072, 12.156], [-4.161, -13.695, 12.164], [-5.343, -9.383, 12.075], [1.11, -7.75, 12.156], [-0.019, -3.438, 12.075], [2.156, -11.947, 12.164], [-0.035, -5.755, 12.292], [-1.194, -1.448, 12.298], [1.357, -9.891, 13.082], [-5.327, -7.067, 12.294], [-3.362, -15.75, 13.082], [-4.168, -11.373, 12.297], [-3.813, -5.56, 13.162], [-1.564, -14.172, 13.108], [-2.757, -9.776, 13.106], [-1.549, -7.26, 13.162], [-2.606, -3.045, 13.105], [-0.442, -11.47, 13.109], [-1.318, -4.95, 13.18], [0.799, -13.523, 13.244], [-0.28, -9.213, 13.198], [-4.044, -7.872, 13.181], [-5.082, -3.608, 13.198], [-2.806, -12.119, 13.244], [-6.44, -18.672, 15.178], [-4.472, -16.928, 14.718], [-3.084, -14.679, 15.118], [-8.596, -17.096, 15.273], [-6.143, -22.406, 15.124], [-4.304, -20.505, 14.818], [-2.402, -18.642, 14.956], [-8.427, -20.669, 15.124], [-5.416, -26.336, 15.124], [-3.842, -24.09, 14.955], [-1.933, -22.234, 14.818], [-7.699, -24.6, 15.124], [-6.515, -15.231, 15.116], [-1.77, -25.801, 14.717], [-7.394, -28.339, 15.178], [-8.426, -18.964, 17.179], [-6.549, -16.952, 17.184], [-4.799, -14.957, 17.137], [-3.046, -12.962, 17.186], [-8.068, -22.648, 17.074], [-6.206, -20.645, 17.108], [-4.381, -18.688, 17.007], [-2.685, -16.677, 17.064], [-7.632, -26.364, 17.107], [-5.772, -24.359, 17.074], [-4.005, -22.333, 17.023], [-2.234, -20.403, 17.023], [-5.41, -28.045, 17.178], [-3.555, -26.056, 17.063], [-1.857, -24.048, 17.006], [-6.406, -18.803, 19.078], [-4.603, -16.809, 19.078], [-2.8, -14.815, 19.078], [-8.597, -17.094, 19.078], [-6.017, -22.507, 19.078], [-4.214, -20.513, 19.078], [-2.412, -18.518, 19.078], [-8.209, -20.798, 19.078], [-5.629, -26.21, 19.078], [-3.826, -24.216, 19.078], [-2.023, -22.222, 19.078], [-7.82, -24.501, 19.078], [-6.794, -15.1, 19.078], [-1.634, -25.926, 19.078], [-7.432, -28.205, 19.078], [-8.403, -18.946, 21.024], [-6.6, -16.952, 21.024], [-4.797, -14.957, 21.024], [-2.995, -12.963, 21.024], [-8.014, -22.649, 21.024], [-6.212, -20.655, 21.024], [-4.409, -18.661, 21.024], [-2.606, -16.667, 21.024], [-7.626, -26.353, 21.024], [-5.823, -24.359, 21.024], [-4.02, -22.364, 21.024], [-2.217, -20.37, 21.024], [-5.434, -28.062, 21.024], [-3.632, -26.068, 21.024], [-1.829, -24.074, 21.024]]}, "notes_on_the_results": {"warnings": ["By PET-MAD's energies of known phases, these two would react, by 0.06 eV an atom. This is their contact before any new phase has grown."]}, "run_times": ["search of a film's placings with PET-MAD (156 atoms): 181 s on 16 vCPUs (Intel Xeon).", "r²SCAN+rVV10 relaxation of a slab, 5 runs (60 to 156 atoms): 54 to 544 s each on 16 vCPUs (AMD EPYC, Intel Xeon)."]}